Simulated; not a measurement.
{"series": "Substitutes for Cd, and its vacancy, at the 30° Shockley partial (Te core) in CdTe", "what_changes": "the defect", "about": "These values are gathered from the members' own records, and the series may have further members that aren't given here. A pair of members is compared in the methods that have both. The methods disagree on it if two put it in opposite orders, each by more than any stated margin, and it's otherwise too close to tell if one is within that margin. Signs are counted likewise. A percentage is null where the mean size is within the margin. Agreement between methods doesn't show that they're right.", "quantities": [{"quantity": "the binding energy at the best place found, with the Fermi level at mid-gap unless a note says otherwise, in eV (positive for attraction)", "methods_and_checks": ["Plane-wave PAW DFT, on periodic arrays of dislocations 1 to 4 nm apart. r²SCAN relaxed the structures, and the other methods are single points. This kind of calculation missed its small check against measurements. In Si, r²SCAN binds neutral O 44% and neutral B 90% more strongly than measured, and neutral Au 53% more weakly, though measurements average over sites. A weaker check of sites, mostly against images of nitride alloys, passed with 9 of 10: in eight cases in GaN, AlN and diamond (four from one experiment) r²SCAN puts the solute on the observed side of the core, as its size alone would, and in GaN it picks the dislocation that gathers more Al, but not the one that gathers more Mg. Binding energies in other hosts, and the charge levels, are unchecked."], "members": [{"member": "vacancy", "note": "Its charge is 0 at the core and −2 in the perfect crystal. Its Fermi level is 57% of the way up the gap.", "r²SCAN": 0.61, "dielectric-dependent r²SCAN hybrid": 0.66}, {"member": "Li", "note": "Its charge is +1 at the core and −1 in the perfect crystal. Its Fermi level is 57% of the way up the gap. Its record lists doubts.", "r²SCAN": 0.01, "dielectric-dependent r²SCAN hybrid": 0.01}, {"member": "Na", "note": "Its charge is +1 at the core and −1 in the perfect crystal. Its Fermi level is 57% of the way up the gap. Its record lists doubts."}, {"member": "Mg", "note": "Its Fermi level is 57% of the way up the gap. Its record lists doubts.", "r²SCAN": 0.01, "HSE06": 0.01, "dielectric-dependent r²SCAN hybrid": 0.01}, {"member": "Al", "note": "Its charge is +1 at the core and +1 in the perfect crystal. Its Fermi level is 57% of the way up the gap. Its record lists doubts."}, {"member": "Fe", "note": "Its Fermi level is 57% of the way up the gap.", "r²SCAN": 0.06, "HSE06": 0.04, "dielectric-dependent r²SCAN hybrid": 0.05}, {"member": "Cu", "note": "Its charge is +1 at the core and −1 in the perfect crystal. Its Fermi level is 57% of the way up the gap. Its record lists doubts.", "r²SCAN": 0.06, "dielectric-dependent r²SCAN hybrid": 0.04}, {"member": "Zn", "note": "Its Fermi level is 57% of the way up the gap.", "r²SCAN": 0.03, "HSE06": 0.03, "dielectric-dependent r²SCAN hybrid": 0.03}, {"member": "Ag", "note": "Its charge is +1 at the core and −1 in the perfect crystal. Its Fermi level is 57% of the way up the gap. Its record lists doubts.", "HSE06": -0.07}, {"member": "In", "note": "Its charge is +1 at the core and +1 in the perfect crystal. Its Fermi level is 57% of the way up the gap. Its record lists doubts."}, {"member": "Sn", "note": "Its charge is +2 at the core and +1 in the perfect crystal. Its Fermi level is 57% of the way up the gap. Its record lists doubts."}, {"member": "Hg", "note": "Its Fermi level is 57% of the way up the gap.", "r²SCAN": 0.05, "HSE06": 0.04, "dielectric-dependent r²SCAN hybrid": 0.05}]}]}